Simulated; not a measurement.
{"material": "amorphous SiO₂/largely crystalline HfO₂ with an oxide layer of 75% B and 25% Ti", "family": "dipole layers between amorphous silica and largely crystalline hafnia", "design": {"dopant": "B", "codopant": "Ti", "share": 25}, "added_cations_1e14_per_cm2": {"B": 5.44, "Ti": 1.81}, "method": "Learned potentials made this structure. NEP89 quenched the two films, and PET-MAD relaxed them, and then, with every mass set to 25 u, melted the middle of the stack at 5000 K, held it at 3200 K for 4.5 ps, cooled it to 1400 K in 9 ps and then to 100 K, and relaxed it. r²SCAN at 500 eV (PAW, Γ point, dipole correction) then relaxed it for up to 12 steps, towards 0.12 eV/Å. Atoms tagged 0 stayed where the potentials put them, and those tagged 2 moved as one body. The undoped stacks' and crystalline oxides' values were calculated beforehand in the DFT code, with the same PAW files. A threshold shift is the vacuum step of a blank, which is the same stack with a layer of HfO₂, less this stack's.", "check_against_measurements": "This method missed its check: for six elements, differences between mean shifts were 0.32 V off, where 0.25 was allowed and predicting no change gives 0.44. That supports a large change's direction, and not its size. The other quantities are unchecked. No measured shift was compared for B. Measured with Ti alone, in other stacks: about +0.25 V for 1 nm of its oxide (Maeng et al., Applied Physics Letters 96, 082905, 2010).", "limits": "There is no silicon channel, gate metal or fixed charge, and the layer was put at the interface by hand. The potentials have no explicit long-range electrostatics. PET-MAD's energies favour large dipoles more than r²SCAN's do, so it probably exaggerates differences between layers. The slab's free faces can set its gap. The melt's height is fixed by an assumed volume for each oxide, which the added thickness mostly repeats.", "note": "This is one small glass. Its step scatters from glass to glass by 0.6 to 1.2 V, depending on the layer, so only the mean of many is a prediction. A state's shares are as the DFT code divides it among the atoms, and another division would give other shares.", "zero_of_the_shifts": "The blank only adds HfO₂ to HfO₂, which should shift nothing, yet its vacuum step lies 0.26 ± 0.05 V from that of the stack with no layer, for an unknown cause. So the zero of these shifts is unsure by about that much, and those from the blank were mostly more negative than the measured ones. This layer's mean shift is negative from the blank and positive from the stack with no layer, so the calculation doesn't show which way it moves a threshold.", "threshold_shift_of_all_cells_V": {"mean": -0.088, "standard_error": 0.072, "cells": 128, "mean_from_the_stack_with_no_layer": 0.177}, "r2SCAN": {"vacuum_step_hafnia_less_silica_eV": -1.535, "slab_gap_eV": 3.571, "highest_filled_state_shares": {"O": 0.93, "Si": 0.0, "Hf": 0.06, "B": 0.0, "Ti": 0.0}, "lowest_empty_state_shares": {"O": 0.22, "Si": 0.0, "Hf": 0.06, "B": 0.01, "Ti": 0.71}, "threshold_shift_V": -0.091, "largest_force_left_eV_per_angstrom": 0.102, "dopants": {"B": {"effective_coordination_number": 2.94, "oxygen_bond_angstrom": 1.375, "share_of_its_oxygens_on_Si": 0.25, "share_of_its_oxygens_on_Hf": 0.62}, "Ti": {"effective_coordination_number": 4.13, "oxygen_bond_angstrom": 1.876, "share_of_its_oxygens_on_Si": 0.2, "share_of_its_oxygens_on_Hf": 0.8}}, "Si_O_Si_bridges": 45, "oxygens_on_one_Si": 6, "O_O_bonds": 0}, "structure_from_the_learned_potentials": {"cell_angstrom": [10.5, 10.5, 29.0], "elements": "O Si O O O O O O O O O O O Si Si Si O O Si Si O O O O Si Si O Si Si O Si O Si O O O O Si O Si Si O O O Si O O O O O Si O O O O O O O Si O Si O Si O O Si Si Si Si O O O O Hf O O O Hf O O O Hf O O Hf O O Hf Hf O O Hf O O O O Hf O O O O Hf Hf O Hf O Hf Hf O Hf O O O Hf O O Hf O O Hf O O O Hf Hf O Hf O O O O Hf Hf O O Hf O O O O O Hf O O O B O Ti B B O B O B O O O O Ti O O O B O O", "tags": "100110001110111100110010000011100110110001111101011010011110000111001100121121222111221122211111122121222221211212221121221121112212211221112221111111111111111111111", "positions_angstrom": [[7.992, 8.232, 12.528], [8.002, 7.991, 6.136], [7.133, 3.147, 7.507], [8.01, 6.453, 9.459], [1.324, 6.19, 10.69], [8.863, 3.274, 5.599], [6.727, 7.056, 5.749], [1.797, 2.548, 8.586], [10.416, 7.441, 12.422], [3.573, 5.019, 10.805], [5.958, 5.775, 10.647], [3.029, 1.208, 6.672], [9.974, 10.018, 12.234], [5.568, 1.096, 13.503], [9.99, 3.466, 11.828], [4.682, 8.689, 13.812], [7.755, 9.486, 5.474], [6.931, 1.698, 5.25], [5.02, 4.75, 11.456], [3.51, 10.47, 11.88], [6.109, 5.636, 7.882], [7.339, 0.576, 7.61], [10.497, 3.544, 10.284], [2.779, 5.827, 8.488], [5.842, 5.8, 6.295], [6.678, 1.872, 8.377], [9.803, 2.257, 8.055], [6.895, 0.259, 6.052], [4.443, 8.854, 9.546], [2.296, 6.492, 13.094], [0.917, 6.194, 12.256], [10.271, 7.116, 8.267], [10.006, 3.238, 6.736], [1.971, 0.305, 11.638], [6.781, 1.163, 12.383], [5.298, 10.439, 6.054], [4.988, 4.971, 13.044], [7.054, 2.408, 11.368], [10.113, 4.796, 7.182], [2.876, 5.554, 6.888], [8.895, 7.682, 8.926], [7.282, 1.881, 9.861], [8.343, 3.307, 11.873], [4.461, 10.079, 10.624], [9.417, 8.55, 11.831], [0.119, 2.085, 12.448], [8.03, 8.326, 7.721], [5.697, 3.29, 11.256], [1.516, 6.285, 6.303], [4.149, 1.216, 12.693], [0.412, 0.69, 11.646], [4.183, 9.732, 8.22], [5.431, 10.115, 14.242], [0.881, 2.665, 6.087], [4.234, 6.1, 6.164], [9.258, 8.591, 10.209], [3.545, 9.128, 12.757], [3.354, 7.754, 10.055], [2.786, 6.22, 10.029], [3.01, 3.944, 6.694], [10.464, 6.344, 6.843], [6.355, 4.455, 5.48], [4.367, 0.51, 7.258], [0.069, 4.802, 12.573], [0.113, 0.941, 10.072], [6.409, 6.456, 9.272], [2.219, 2.569, 7.006], [7.271, 3.165, 5.894], [0.337, 2.323, 9.276], [5.786, 7.97, 9.285], [9.401, 7.14, 5.837], [5.075, 1.674, 8.16], [7.648, 9.832, 19.735], [9.159, 10.1, 23.322], [6.769, 6.517, 17.597], [5.69, 8.407, 18.802], [5.659, 8.636, 21.928], [9.459, 6.055, 19.626], [2.159, 0.859, 21.742], [2.16, 3.384, 21.93], [7.41, 0.893, 23.698], [7.686, 8.347, 18.208], [1.678, 7.242, 17.946], [9.589, 7.373, 17.978], [7.408, 7.518, 22.218], [3.908, 6.144, 23.69], [7.924, 4.418, 15.183], [5.631, 2.877, 19.473], [2.16, 10.101, 23.323], [3.91, 8.952, 23.75], [9.157, 0.853, 21.739], [5.528, 10.061, 19.894], [7.37, 2.047, 20.085], [9.186, 9.891, 17.782], [3.686, 10.015, 20.303], [3.842, 7.321, 20.186], [7.111, 4.649, 17.2], [3.91, 0.894, 23.693], [2.16, 8.634, 21.931], [7.617, 7.07, 20.032], [5.66, 6.11, 21.737], [2.314, 6.14, 19.569], [3.909, 2.269, 22.223], [9.159, 3.379, 21.934], [5.659, 4.853, 23.319], [7.406, 3.703, 23.748], [3.908, 7.52, 22.22], [0.362, 6.253, 16.532], [7.408, 8.952, 23.745], [2.144, 0.73, 16.546], [0.419, 10.097, 19.547], [0.411, 3.7, 23.748], [0.683, 4.797, 19.57], [5.66, 10.102, 23.322], [9.161, 8.631, 21.93], [0.407, 6.142, 23.698], [9.156, 0.723, 19.552], [5.372, 0.892, 18.386], [9.163, 6.103, 21.737], [0.383, 3.335, 18.205], [2.154, 6.108, 21.74], [3.91, 3.703, 23.748], [1.99, 2.013, 18.068], [2.234, 0.746, 19.705], [0.409, 7.514, 22.224], [0.443, 1.818, 16.021], [5.542, 6.394, 19.47], [3.851, 2.244, 20.153], [0.41, 8.95, 23.75], [7.409, 6.144, 23.69], [5.514, 4.909, 15.845], [2.159, 4.852, 23.321], [7.408, 2.266, 22.224], [0.443, 7.274, 20.18], [5.848, 7.725, 13.275], [0.41, 2.266, 22.222], [5.659, 3.386, 21.928], [0.841, 9.587, 16.355], [4.103, 1.304, 16.372], [0.289, 2.095, 20.058], [5.662, 0.86, 21.741], [9.159, 4.851, 23.322], [0.407, 0.891, 23.694], [1.132, 4.517, 16.823], [2.446, 9.99, 18.075], [2.55, 7.074, 14.343], [9.338, 6.338, 15.221], [6.056, 4.288, 14.359], [8.352, 5.657, 14.681], [9.721, 1.474, 16.463], [9.352, 1.947, 17.757], [8.474, 10.089, 16.551], [1.563, 6.963, 15.234], [7.148, 7.387, 13.162], [9.104, 4.718, 17.978], [4.006, 5.065, 19.104], [5.776, 2.867, 17.405], [7.49, 6.111, 13.672], [0.747, 8.95, 18.009], [6.622, 4.589, 19.241], [3.72, 7.736, 14.729], [8.832, 0.667, 15.797], [5.064, 1.647, 17.238], [5.809, 2.437, 14.383], [7.478, 9.217, 16.376]]}, "structure_after_r2SCAN": {"cell_angstrom": [10.5, 10.5, 29.0], "elements": "O Si O O O O O O O O O O O Si Si Si O O Si Si O O O O Si Si O Si Si O Si O Si O O O O Si O Si Si O O O Si O O O O O Si O O O O O O O Si O Si O Si O O Si Si Si Si O O O O Hf O O O Hf O O O Hf O O Hf O O Hf Hf O O Hf O O O O Hf O O O O Hf Hf O Hf O Hf Hf O Hf O O O Hf O O Hf O O Hf O O O Hf Hf O Hf O O O O Hf Hf O O Hf O O O O O Hf O O O B O Ti B B O B O B O O O O Ti O O O B O O", "tags": "100110001110111100110010000011100110110001111101011010011110000111001100121121222111221122211111122121222221211212221121221121112212211221112221111111111111111111111", "positions_angstrom": [[7.94, 8.283, 12.547], [8.002, 7.991, 6.136], [7.133, 3.147, 7.507], [8.014, 6.443, 9.447], [1.35, 6.226, 10.751], [8.863, 3.274, 5.599], [6.727, 7.056, 5.749], [1.797, 2.548, 8.586], [10.329, 7.397, 12.45], [3.58, 5.038, 10.825], [5.961, 5.814, 10.674], [3.029, 1.208, 6.672], [10.01, 9.991, 12.238], [5.508, 1.159, 13.541], [10.008, 3.452, 11.832], [4.583, 8.771, 13.886], [7.755, 9.486, 5.474], [6.931, 1.698, 5.25], [5.023, 4.802, 11.504], [3.508, 10.491, 11.866], [6.109, 5.636, 7.882], [7.339, 0.576, 7.61], [10.516, 3.54, 10.29], [2.779, 5.827, 8.488], [5.842, 5.8, 6.295], [6.678, 1.872, 8.377], [9.803, 2.257, 8.055], [6.895, 0.259, 6.052], [4.456, 8.849, 9.542], [2.186, 6.525, 13.244], [0.888, 6.194, 12.301], [10.271, 7.116, 8.267], [10.006, 3.238, 6.736], [1.982, 0.334, 11.554], [6.767, 1.236, 12.473], [5.298, 10.439, 6.054], [4.941, 5.046, 13.092], [7.046, 2.439, 11.404], [10.113, 4.796, 7.182], [2.876, 5.554, 6.888], [8.895, 7.682, 8.926], [7.224, 1.89, 9.889], [8.37, 3.299, 11.868], [4.49, 10.036, 10.657], [9.379, 8.545, 11.849], [0.137, 2.066, 12.444], [8.03, 8.326, 7.721], [5.71, 3.348, 11.328], [1.516, 6.285, 6.303], [4.148, 1.261, 12.635], [0.415, 0.678, 11.624], [4.183, 9.732, 8.22], [5.314, 10.208, 14.316], [0.881, 2.665, 6.087], [4.234, 6.1, 6.164], [9.233, 8.576, 10.228], [3.456, 9.198, 12.817], [3.364, 7.752, 10.048], [2.788, 6.224, 10.034], [3.01, 3.944, 6.694], [10.464, 6.344, 6.843], [6.355, 4.455, 5.48], [4.367, 0.51, 7.258], [0.091, 4.774, 12.592], [0.072, 0.942, 10.064], [6.412, 6.455, 9.275], [2.219, 2.569, 7.006], [7.271, 3.165, 5.894], [0.336, 2.322, 9.273], [5.8, 7.973, 9.271], [9.401, 7.14, 5.837], [5.075, 1.674, 8.16], [6.857, 9.935, 20.109], [8.385, 10.23, 23.726], [6.001, 6.575, 17.938], [4.904, 8.476, 19.132], [4.885, 8.767, 22.333], [8.684, 6.185, 20.002], [1.385, 0.99, 22.146], [1.386, 3.515, 22.334], [6.636, 1.024, 24.102], [6.925, 8.425, 18.581], [0.954, 7.448, 18.34], [8.81, 7.463, 18.38], [6.634, 7.648, 22.622], [3.134, 6.274, 24.094], [7.459, 4.777, 15.621], [4.906, 2.85, 19.854], [1.386, 10.232, 23.727], [3.136, 9.082, 24.154], [8.383, 0.984, 22.143], [4.711, 10.044, 20.311], [6.677, 2.174, 20.48], [8.401, 10.003, 18.166], [2.88, 10.195, 20.68], [3.09, 7.495, 20.611], [6.35, 4.724, 17.568], [3.136, 1.024, 24.097], [1.386, 8.765, 22.335], [6.824, 7.149, 20.401], [4.886, 6.241, 22.141], [1.511, 6.358, 19.988], [3.135, 2.399, 22.627], [8.385, 3.51, 22.338], [4.886, 4.984, 23.723], [6.632, 3.834, 24.152], [3.134, 7.651, 22.624], [0.12, 6.587, 16.673], [6.634, 9.082, 24.149], [1.384, 0.809, 16.937], [-0.39, 10.259, 19.986], [-0.363, 3.831, 24.152], [-0.065, 4.972, 19.981], [4.886, 10.233, 23.726], [8.387, 8.761, 22.334], [-0.367, 6.272, 24.102], [8.358, 0.859, 19.941], [4.616, 0.92, 18.802], [8.389, 6.234, 22.142], [-0.42, 3.547, 18.617], [1.38, 6.239, 22.144], [3.136, 3.834, 24.152], [1.174, 2.17, 18.397], [1.426, 0.95, 20.09], [-0.365, 7.645, 22.628], [-0.294, 1.772, 16.276], [4.704, 6.495, 19.797], [3.072, 2.409, 20.531], [-0.364, 9.081, 24.154], [6.635, 6.275, 24.094], [4.962, 4.788, 15.974], [1.385, 4.983, 23.726], [6.634, 2.397, 22.628], [-0.333, 7.464, 20.565], [5.771, 7.866, 13.296], [-0.364, 2.396, 22.626], [4.885, 3.516, 22.332], [0.086, 9.518, 16.766], [3.363, 1.321, 16.759], [-0.484, 2.261, 20.452], [4.888, 0.99, 22.145], [8.386, 4.982, 23.726], [-0.367, 1.022, 24.098], [0.256, 4.76, 17.208], [1.595, 10.154, 18.507], [2.488, 7.068, 14.492], [8.991, 6.638, 15.536], [5.79, 4.334, 14.55], [8.009, 5.92, 15.015], [8.992, 1.528, 16.802], [8.677, 2.031, 18.092], [7.699, 10.172, 16.917], [1.582, 6.868, 15.476], [7.07, 7.494, 13.224], [8.204, 4.669, 18.604], [3.093, 5.398, 19.261], [5.076, 2.856, 17.76], [7.371, 6.258, 13.827], [-0.122, 9.07, 18.477], [5.629, 4.649, 19.554], [3.64, 7.793, 14.804], [8.037, 0.754, 16.171], [4.334, 1.657, 17.626], [5.664, 2.483, 14.472], [6.726, 9.274, 16.736]]}, "run_times": ["melt and quench of 2 cells with the learned potential PET-MAD, 64 runs (165 atoms): 2,406 to 5,073 s each on 4 vCPUs (AMD EPYC, Intel Xeon).", "r²SCAN relaxation, 128 runs (165 atoms): 118 to 1,093 s each on 16 vCPUs (AMD EPYC, Intel Xeon).", "HSE06 single point, 4 runs (165 atoms): 463 to 652 s each on 16 vCPUs (AMD EPYC, Intel Xeon)."]}